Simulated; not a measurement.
{"formula": "LaAg2", "space_group": "Imma", "property": "surface energy and work function", "of": {"face": "(0 0 1)", "termination": "2 Ag, with La at 1.09 Å beneath it as cut"}, "method": {"name": "r²SCAN on a slab", "program": "dft", "known_error": "In our r²SCAN tests, work functions were 0.2 eV too low on average and up to 0.7 (37 faces of 16 crystals), and five elements' mean surface energies within 21% of measurement; compounds' are untested."}, "notes": ["The surface stress is rough: in our test on one face of a metal, it went from 0.8 to 1.9 N/m with the mesh and the thickness.", "The cut breaks 22.5 La–Ag (3.29 to 3.41 Å) and 11.3 Ag–Ag (2.78 Å) bonds per nm², for the two new faces together.", "The slab is bare and stoichiometric. A learned potential (PET-OMat) chose its cut and starting positions, from which r²SCAN relaxed it. A reconstruction may have been missed, and no other thickness was tried."], "caution": "The crystal's structure or ground state is in some doubt; see the notes after the results.", "values": {"surface_energy_J_per_m2": 1.01, "work_function_eV": 3.79, "tensile_surface_stress_averaged_over_directions_N_per_m": 0.7, "outer_atoms_move_out_from_slab_middle_A": {"Ag": -0.06}}, "structure": {"cell": {"a": 4.805, "b": 7.388, "c": 8.253}, "sites": [["La", "4e", 0, 0.25, 0.0338], ["Ag", "8h", 0, 0.0414, 0.6653]], "relaxed_in": "r²SCAN", "starting_structure": "a calculated one from the Materials Project", "slab": {"atoms": 24, "thickness_A": 16.5, "surface_cell": {"a": 4.81, "b": 7.39, "gamma": 90.0}}}, "ground_state": {"method": "r²SCAN", "program": "dft", "energy_above_hull_meV_per_atom": 0, "magnetic_order": "none"}, "notes_on_the_results": {"notes": ["Another cut of this face gives 1.16 J/m².", "The remaining notes are on the crystal's structure and ground state.", "Learned potentials relaxed some other structures of this formula and put them higher, and DFT didn't calculate them, so one may still be lower."]}, "run_times": {"this_property": ["The learned potential PET-OMat, first guess at the structure, which DFT may not use (6 atoms): 10 s on 4 vCPUs (AMD EPYC).", "The learned potential PET-OMat, screening and relaxations of candidate slabs, 3 runs (at most 112 atoms): from 29 s (1 face) to 97 s (12 faces) on 16 vCPUs, summing to 2.6 min.", "r²SCAN relaxation in a fixed cell, 5 runs (cell with vacuum): from 25 s (18 atoms, 64 k-points, 4 steps) to 46 s (24 atoms, 40 k-points, 5 steps) on 16 vCPUs (AMD EPYC), summing to 2.9 min.", "r²SCAN single point, 7 runs: from 14 s (6 atoms, 12×12×12 k-mesh) to 56 s (24 atoms, 96 k-points, cell with vacuum) on 16 vCPUs (AMD EPYC), summing to 3.8 min.", "r²SCAN single point (6 atoms, 1,296 k-points): 52 s on 4 vCPUs (AMD EPYC).", "Together these used 2.5 vCPU-hours.", "These runs were for 5 cuts of its faces together."]}}